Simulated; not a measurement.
{"formula": "UMn2Si2", "space_group": "I4/mmm", "property": "optical response and colour of a metal", "method": {"name": "r²SCAN", "program": "dft", "known_error": "In our tests on 21 metals, its reflectance near 633 nm missed the measured one by 4 percentage points in the median, but by 19 to 28 in copper, TiN and AuAl₂, and in an earlier test by 38 in VN."}, "notes": ["The spectrum is that of independent particles, without local fields or spin–orbit coupling. The free electrons' damping isn't calculated, but taken as 0.1 eV. The transitions between bands are smeared by 0.1 eV, and their lifetimes, which would smooth peaks and dips, are left out.", "A reflectance is a flat surface's at normal incidence, and the colour is that of its mirror reflection in daylight. They and ε are means over polarisations. The film is free-standing and has that mean ε, and the sunlight is AM1.5G. The sphere is far smaller than the wavelength, and a value for a range is a mean over photon energy.", "These are the figures of the magnetic order that is given, and can change much with that order. The plasma energy and colour can be far off if the moments are false. Correlation, which makes the electrons of a narrow f band heavier, is left out, so the real plasma energies are probably lower. Its magnetic order, with its orbitals, has less symmetry than the structure, and so adds to any difference between polarisations. Domains, or warmth, would average that part out. r²SCAN misplaces the f levels of uranium, so the transitions from or to them are unreliable.", "The lowest plasmon is taken as the first energy at which ε₁ rises through zero with an ε₂ under 2, or under 5 if that zero is sharp. The strongest peak of energy loss can lie far higher. Over 8 eV ε₁ often grazes zero, so the plasmon can be many eV wide, and another zero could have counted. Its energy hasn't been tested against measurement.", "The remaining notes are on the crystal's structure and ground state.", "A partly filled 5f shell has several states in r²SCAN, and a calculation can end in one that is up to 0.1 eV per atom above the lowest, with another gap and another ranking of the magnetic orders. In our tests, r²SCAN's volumes for metals with moments on uranium ran from 4% too small to 7% too large.", "DFT can miss strong correlation in the 5f bands of uranium, so the real states at the Fermi level may be quite different.", "r²SCAN can give a metal moments that are too large, or that the real one lacks, and can choose the wrong order.", "r²SCAN's large moments on Mn made several metals' volumes over 5% too large in our tests."], "caution": "The crystal's structure or ground state is in some doubt; see the notes after the results.", "structure": {"cell": {"a": 4.004, "c": 10.366}, "sites": [["U", "2a", 0, 0, 0], ["Mn", "4d", 0, 0.5, 0.25], ["Si", "4e", 0, 0, 0.3858]], "relaxed_in": "r²SCAN", "starting_structure": "a measured one from the Crystallography Open Database"}, "values": {"unscreened_plasma_energy_of_free_electrons_eV": 1.81, "polarisation_of_plasmon_and_onset": "across c", "lowest_plasmon_eV": 16.83, "interband_onset_eV": null, "reflectance_percent": {"450 nm": 44, "550 nm": 49, "633 nm": 53, "650 nm": 53}, "permittivity_at_633_nm": {"ε1": 1.3, "ε2": 20}, "interband_ε2": {"0.5 eV": 49, "0.75 eV": 44, "1 eV": 34, "1.25 eV": 29, "1.5 eV": 26, "2 eV": 19, "3 eV": 13, "5 eV": 9.0}, "colour_CIELAB": {"L*": 76, "a*": 1, "b*": 5, "C*": 5}, "sunlight_absorbed_by_an_opaque_piece_percent": 47, "daylight_through_a_10_nm_film_percent": 27, "width_of_hyperbolic_range_eV": null, "absorption_of_a_small_sphere_in_water_um2_per_um3": {"400 to 700 nm": 15, "700 to 1350 nm": 4.9}, "mean_interband_ε2_from_800_to_2500_nm": 35}, "ground_state": {"method": "r²SCAN", "program": "dft", "energy_above_hull_meV_per_atom": 0, "magnetic_order": "antiferromagnetic"}, "notes_on_the_results": {"notes": ["The DFT code chose how many empty bands to sum for the spectrum, and its ε₁ includes the higher ones' part at each photon energy. The spectrum's run starts from the saved density of an earlier SCF, which was checked to have the ground state's energy and moments. That SCF may have taken several tries, with other starts or solvers. Those count in the run's time, but not in its input, iterations or warnings.", "The free electrons' plasma energy is 1.81 eV (1.9 across c and 1.7 along c). The plasmon is given for light polarised across c, where the crystal conducts best. That polarisation's ε₁ first rises through zero at 0.20 eV, but with an ε₂ of 89 that is too damped to count as a plasmon. The lowest zero that is sharp, or has little loss, is the plasmon at 16.83 eV.", "For light polarised across c, the ε₂ of the transitions between bands is already over 1 at 0.3 eV, the lowest energy that is looked at, so no onset is given. A clear window, in which it stays under 1 just above the plasmon, is looked for only where the plasmon lies under 5 eV.", "At 633 nm, by axis, ε is 2.9 + 18i across c and −1.9 + 24i along c. Depending on the polarisation, it reflects 50% across c and 58% along c, a contrast of 8 points.", "The absorption of a small sphere of it in water has no strong, clear peak between 0.5 and 5 eV, but rises to 43 μm² per μm³ by 5 eV. The sphere's plasmon needs ε₁ near −3.5 and a small ε₂.", "From 1.76 eV to 2.63 eV, ε₁ is negative for one polarisation and positive for another, and that is the widest of several such stretches. But to count as hyperbolic it has to be larger in size than ε₂ in both, and no such range is 0.05 eV wide. Within that stretch it comes nearest at 2.16 eV, where ε is 3.2 + 16i across c and −3.4 + 19i along c.", "The order of its spins splits polarisations that the structure makes alike, so its contrast between polarisations and any hyperbolic range may owe something to that order, and aren't given as values.", "The remaining notes are on the crystal's structure and ground state.", "Its volume ends 6% larger than in the measured structure from which it began, which is beyond the usual error.", "The ground state's moments on uranium are the spins alone, without the orbital moments that spin–orbit coupling brings. The real moments on uranium, and their order, may be quite different, and in many such metals they vanish.", "In its magnetic order, a distortion strains the crystal by up to 1.3% and shifts atoms by up to 0.03 Å, which is averaged out in the structure that is given."]}, "run_times": {"this_property": ["r²SCAN single point with independent-particle optics (10 atoms, 648 k-points, k·p interpolation between the k-points, spin-polarised): 92 min on 16 vCPUs (Intel Xeon)."]}}